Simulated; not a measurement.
{"formula": "AgBiSn2S4", "space_group": "P2/m", "property": "relaxed structure and formation energy", "method": {"name": "r²SCAN", "program": "dft", "known_error": "On compounds other than oxides and halides in our tests, it missed measured formation enthalpies by 0.06 eV per atom and volumes by 1.6% on average. Its competing phases and elements may have used any of our builds. Put on one zero, their energies agreed within 0.13 meV per atom in nine of ten, but about one magnetic run in fifty ended in another state."}, "notes": ["A learned potential took the relaxation's first steps, and DFT finished it. No distortion of lower symmetry was looked for, except any that an order of spins or orbitals brings, so the crystal may be unstable against one.", "The values with spin–orbit coupling rest on a further run, with no atom moved. All the others leave it out. In our tests on four compounds of Pb, formation energies lay 0.12 eV per atom below measured enthalpies on average without the coupling, and 0.03 below with it.", "The hull is built from a list of measured and predicted phases of these elements, in the same method. Most of those were relaxed by a learned potential and then loosely by DFT, which in a few left the potential's cell as it was.", "In our tests the cohesive energies of 22 transition metals missed by 0.4 eV per atom on average, and a compound carries its elements' errors in proportion.", "Without spin–orbit coupling, which lowers free atoms of Tl, Pb, Bi and Po, the cohesive energy is too high.", "The states at the Fermi level are averaged over about 0.1 eV.", "A label such as Sn1 counts that element's sites, in the structure's order.", "Our list of phases has no other structure of this formula, so none was compared.", "r²SCAN puts Cu's and Ag's filled d levels too high, so such a compound's gap is typically 0.6 to 1.1 eV too narrow, and can close."], "values": {"formation_energy_eV_per_atom": -0.323, "energy_above_hull_meV_per_atom": 86, "cohesive_energy_eV_per_atom": 3.26, "band_gap_eV": 0.0, "states_at_fermi_level_per_eV_per_atom": 0.06, "unenhanced_sommerfeld_coefficient_mJ_per_K2_per_mol_of_atoms": 0.15, "density_g_per_cm3": 6.07, "volume_Å3_per_atom": 23.34, "magnetic_order": "none", "formation_energy_with_spin_orbit_eV_per_atom": -0.291, "band_gap_with_spin_orbit_eV": 0.0, "states_at_fermi_level_with_spin_orbit_per_eV_per_atom": 0.09, "dimensions_of_bonding": 3, "is_polar": false, "nearest_neighbours_Å": {"Ag–S": 2.76, "Bi–S": 2.82, "Sn–S": 2.84}, "neighbours": {"Ag": "6 S (2 at 2.76 and 4 at 2.84 Å) [AgS₆ octahedron]", "Bi": "6 S (2 at 2.82 and 4 at 2.86 Å) [BiS₆ octahedron]", "Sn1": "6 S (2 at 2.84 and 4 at 2.88 Å) [SnS₆ octahedron]", "Sn2": "6 S (4 at 2.90 and 2 at 2.91 Å) [SnS₆ octahedron]", "S1": "1 Ag at 2.76 Å, 2 Bi at 2.86 Å and 3 Sn (2 at 2.88 and 1 at 2.91 Å)", "S2": "1 Bi at 2.82 Å, 3 Sn (1 at 2.84 and 2 at 2.90 Å) and 2 Ag at 2.84 Å"}, "lowest_mixture_of_other_formulas": [{"formula": "Bi2S3", "space_group": "Pnma", "share_of_atoms": 0.312, "formation_energy_eV_per_atom": -0.427, "structure_is_from": "the Materials Project"}, {"formula": "Sn2S3", "space_group": "Pnma", "share_of_atoms": 0.312, "formation_energy_eV_per_atom": -0.491, "structure_is_from": "the Materials Project"}, {"formula": "SnS", "space_group": "Pnma", "share_of_atoms": 0.25, "formation_energy_eV_per_atom": -0.488, "structure_is_from": "the Materials Project"}, {"formula": "Ag", "share_of_atoms": 0.125}], "energy_above_that_mixture_meV_per_atom": 86}, "structure": {"cell": {"a": 6.94, "b": 4.085, "c": 6.969, "beta": 109.07}, "sites": [["Ag", "1a", 0, 0, 0], ["Bi", "1f", 0, 0.5, 0.5], ["Sn", "1e", 0.5, 0.5, 0], ["Sn", "1g", 0.5, 0, 0.5], ["S", "2m", 0.2417, 0, 0.7548], ["S", "2n", 0.2444, 0.5, 0.2461]], "relaxed_in": "r²SCAN", "before_relaxation": {"source": "a calculated one from the Alexandria database", "space_group": "P2/m", "cell": {"a": 6.968, "b": 4.114, "c": 6.996, "beta": 109.19}, "sites": [["Ag", "1a", 0, 0, 0], ["Bi", "1f", 0, 0.5, 0.5], ["Sn", "1e", 0.5, 0.5, 0], ["Sn", "1g", 0.5, 0, 0.5], ["S", "2m", 0.2413, 0, 0.7544], ["S", "2n", 0.2432, 0.5, 0.2454]]}}, "notes_on_the_results": {"notes": ["Through its 6 S, Ag shares edges with 2 Ag, 4 Bi and 6 Sn, and corners with 6 Sn. Through its 6 S, Bi shares edges with 4 Ag, 2 Bi and 6 Sn, and corners with 6 Sn. Through its 6 S, Sn1 shares edges with 4 Ag, 2 Bi and 6 Sn, and corners with 6 Bi. Through its 6 S, Sn2 shares edges with 2 Ag, 4 Bi and 6 Sn, and corners with 6 Ag.", "The formation energy is relative to fcc Ag, rhombohedral Bi, grey Sn and orthorhombic S₈.", "No lower state came from starting with parallel spins.", "It has no gap, as the valence and conduction bands overlap, by at least 0.36 eV.", "With spin–orbit coupling it has no gap, as the valence and conduction bands overlap by at least 0.27 eV. Without it there is none, as they overlap by at least 0.36 eV. The two overlaps come from different k-points, so a change in them needn't all be the coupling's."]}, "run_times": {"relaxation_and_ground_state": ["The learned potential PET-MAD, first guess at the structure, which DFT may not use (8 atoms): 14 s on 4 vCPUs (AMD EPYC).", "r²SCAN single point, 4 runs (8 atoms): from 11 s (54 k-points, spin-polarised) to 14 s (180 k-points, spin-polarised, light settings) on 4 vCPUs (AMD EPYC), summing to 50 s.", "r²SCAN relaxation, 2 runs (8 atoms): 12 s (224 k-points, 6 steps) and 17 s (432 k-points, 5 steps) on 16 vCPUs (AMD EPYC).", "r²SCAN single point with band energies, 2 runs (8 atoms, 240 k-points): 10 s (bands at 298 k-points) and 23 s (bands at 1,171 k-points) on 16 vCPUs (AMD EPYC).", "r²SCAN single point with band energies, 2 runs (8 atoms, 240 k-points): 16 s (bands at 15 k-points) and 19 s (bands at 32 k-points) on 4 vCPUs (AMD EPYC).", "r²SCAN single point with density of states (8 atoms, 120 k-points, 960-point k-mesh for the density of states): 7 s on 16 vCPUs (AMD EPYC).", "r²SCAN+SOC single point with density of states (8 atoms, 120 k-points, 960-point k-mesh for the density of states): 32 s on 16 vCPUs (AMD EPYC).", "r²SCAN+SOC single point with band energies (8 atoms, 120 k-points, bands at 16 k-points): 13 s on 16 vCPUs (AMD EPYC).", "Together these used 37 vCPU-minutes."]}}